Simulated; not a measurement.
{"material": "ZrO2 with Ba on 6.25% of the cation sites and compensating vacancies on 3.12% of the O sites, stress-free", "wanted": "its permittivity, stiffness and piezoelectric constants", "series": ["Fluorite oxides with 2 Ba on cation sites and 2 anion vacancies, in a cell of 32 formula units, stress-free: the host changes", "ZrO2 with 2 X on cation sites and 2 anion vacancies, in a cell of 32 formula units, stress-free: the element X changes", "ZrO2 with n Ba on cation sites and n anion vacancies, in a cell of 32 formula units, stress-free: the number n changes"], "method": "Plane-wave PAW DFT in our DFT code, at 0 K, in a neutral periodic cell of 32 formula units, Zr30Ba2O62, with a smooth cutoff centred at 570 eV (510 in HSE06). Structures were searched with the learned potential PET-MAD, and relaxed on the forces of r²SCAN+rVV10. The cations are in one fixed quasi-random arrangement. Vacancies and guest anions are on the lowest sites that a search of each stress-free phase found. The search for the tetragonal phase leans against forms in which Hf and Zr lose their eighth bond, so such a form can lie lower. The cell's edges are relaxed and its angles held, but for the monoclinic one. Values in r²SCAN, PBEsol, LDA and HSE06 are each relaxed again in that functional, on its own lattice. Gaps are between the last filled and the first empty level on four k-points that include Γ, after a search for lower electronic states. Optical permittivities and Born charges are by perturbation theory, on k-points that our DFT code refines. The ions' harmonic response, the stiffness and the Berry phases are by finite differences on the k-point (¼, ¼, ¼), and in HSE06 on those four points.", "definitions": "Permittivities are relative and at fixed strain, stiffnesses are at fixed field, and piezoelectric constants are the proper ones. All are those of one domain, with no part from moving walls, hopping defects or a change of phase. Axes 1, 2 and 3 are x, y and z, which lie along or near each cell's a, b and c. In the polar phase a is the long axis, and c points along the polarisation as counted from the fluorite structure. The tetragonal phase has a cell like the fluorite's, and its fourfold axis is that of its largest shift, which is usually a. d33f is along c, with the plane across it clamped. A mean is a third of the trace. The effective polar frequency is that at which one vibration with all the Born charges' strength would give the ions' part of the permittivity. The shifts are means along axis 3, for a field or a strain along it, and linearity is tested only there. Coordinations are Hoppe's effective ones.", "known_errors": ["Mean errors of r²SCAN+rVV10 against measurements at room temperature, with marks that were set beforehand: monoclinic and polar fluorites' static permittivity, 17% on 4 values (mark 25%); bulk yttria-stabilised zirconia's static permittivity, 21% on 4 values (mark 20%) and 44% on 1 change with doping, which misses; doped tetragonal and cubic films' static permittivity, 41% on 6 values (mark 25%), which misses; yttria-stabilised zirconia's optical permittivity, 9% on 1 value (mark 10%).", "For HfO2 and its alloys alone, the sizes were off by these amounts: static permittivity −31 to +145% (8 values).", "For ZrO2 and its alloys alone, the sizes were off by these amounts: static permittivity −11 to +27% (6 values); optical permittivity +9% (1 value).", "Laboratories differ by up to about half on these permittivities. Stiffnesses, piezoelectric constants, strained films and uncompensated vacancies weren't checked against measurements.", "Against denser k-meshes, in one or two doped cells, the semilocal permittivities, stiffnesses and e33 moved by 0.2% at most, and the shears' e by under 2%, but the one k-point splits tetragonal HfO2's two equal principal values by up to 6%.", "In 16 polar cells VASP, along our DFT code's patterns of shifts, differed on average by 2.9% in the ions' part of ε33, 3.7% in e33 and 0.6% in C33.", "In 3 doped hafnias, the standard deviation between two or three quasi-random arrangements was 0 to 2% in the monoclinic phase's mean static permittivity, 1 to 5% in the polar one's, 18 to 39% in the tetragonal one's and 7 to 43% in e33.", "In 5 doped zirconias, the standard deviation between two or three quasi-random arrangements was 0 to 1% in the monoclinic phase's mean static permittivity, 1 to 10% in the polar one's, 2 to 7% in the tetragonal one's and 3 to 32% in e33."], "doubts": ["Some of these results are doubtful; see the notes after them."], "phases": {"polar orthorhombic (Pca2₁)": {"mean_static_permittivity": {"r²SCAN+rVV10": 25.9, "r²SCAN": 27.2, "PBEsol": 27.4, "LDA": 25.4, "HSE06": 27.2}, "static_permittivity_11_22_33": {"r²SCAN+rVV10": [22.7, 25.7, 29.1], "r²SCAN": [23.9, 27.0, 30.6], "PBEsol": [24.3, 27.7, 30.3], "LDA": [22.3, 25.6, 28.2], "HSE06": [24.3, 26.4, 30.8]}, "mean_optical_permittivity": {"r²SCAN+rVV10": 4.98, "r²SCAN": 4.95, "PBEsol": 5.43, "LDA": 5.42, "HSE06": 4.61}, "e33_C_per_m2": {"r²SCAN+rVV10": -1.72, "r²SCAN": -1.57, "PBEsol": -1.68, "LDA": -1.94, "HSE06": -1.6}, "e31_C_per_m2": {"r²SCAN+rVV10": -1.61, "r²SCAN": -1.89, "PBEsol": -1.51, "LDA": -1.13, "HSE06": -2.02}, "e32_C_per_m2": {"r²SCAN+rVV10": -2.31, "r²SCAN": -2.39, "PBEsol": -2.25, "LDA": -2.17, "HSE06": -2.52}, "e15_C_per_m2": {"r²SCAN+rVV10": -0.34, "r²SCAN": -0.46, "PBEsol": -0.36, "LDA": -0.2, "HSE06": -0.62}, "e24_C_per_m2": {"r²SCAN+rVV10": 0.52, "r²SCAN": 0.5, "PBEsol": 0.55, "LDA": 0.57, "HSE06": 0.37}, "d33_pm_per_V": {"r²SCAN+rVV10": -3.1, "r²SCAN": -2.2, "PBEsol": -3.2, "LDA": -4.5, "HSE06": -2.3}, "d31_pm_per_V": {"r²SCAN+rVV10": -1.8, "r²SCAN": -3.3, "PBEsol": -1.5, "LDA": 0.5, "HSE06": -3.9}, "d32_pm_per_V": {"r²SCAN+rVV10": -5.9, "r²SCAN": -6.0, "PBEsol": -6.0, "LDA": -5.7, "HSE06": -6.3}, "d15_pm_per_V": {"r²SCAN+rVV10": -4.5, "r²SCAN": -7.0, "PBEsol": -5.3, "LDA": -2.6, "HSE06": -10.7}, "d24_pm_per_V": {"r²SCAN+rVV10": 6.1, "r²SCAN": 5.9, "PBEsol": 6.9, "LDA": 6.7, "HSE06": 4.1}, "d33f_pm_per_V": {"r²SCAN+rVV10": -5.47, "r²SCAN": -5.0, "PBEsol": -5.54, "LDA": -6.16, "HSE06": -5.08}, "C11_C22_C33_GPa": {"r²SCAN+rVV10": [335, 309, 322], "r²SCAN": [313, 308, 326], "PBEsol": [322, 301, 313], "LDA": [356, 316, 321], "HSE06": [306, 318, 337]}, "C23_C13_C12_GPa": {"r²SCAN+rVV10": [102, 98, 122], "r²SCAN": [101, 90, 110], "PBEsol": [100, 98, 120], "LDA": [105, 114, 139], "HSE06": [100, 85, 106]}, "C44_C55_C66_GPa": {"r²SCAN+rVV10": [82, 75, 99], "r²SCAN": [79, 68, 91], "PBEsol": [77, 69, 92], "LDA": [82, 79, 102], "HSE06": [80, 63, 85]}, "Hill_bulk_and_shear_moduli_GPa": {"r²SCAN+rVV10": [178, 93], "r²SCAN": [172, 89], "PBEsol": [174, 87], "LDA": [189, 94], "HSE06": [170, 88]}, "gap_eV": {"r²SCAN+rVV10": 4.15, "r²SCAN": 4.18, "PBEsol": 3.64, "LDA": 3.62, "HSE06": 5.28}, "lattice_constants_A": {"r²SCAN+rVV10": [5.315, 5.056, 5.144], "r²SCAN": [5.331, 5.072, 5.16], "PBEsol": [5.299, 5.049, 5.132], "LDA": [5.254, 5.012, 5.089], "HSE06": [5.314, 5.062, 5.146]}, "what_explains_them_in_r²SCAN+rVV10": {"volume_per_cation_site_A3": 34.56, "density_g_per_cm3": 6.011, "by_element": {"Ba": {"coordination": 6.8, "bond_A": 2.612, "bader_charge_e": 1.54, "mean_born_charge_e": 2.85, "shift_against_O_pm_per_MV_per_cm": 0.6, "shift_against_O_pm_per_percent_of_strain": -1.8}, "Zr": {"coordination": 6.5, "bond_A": 2.14, "bader_charge_e": 2.68, "mean_born_charge_e": 5.33, "shift_against_O_pm_per_MV_per_cm": 1.07, "shift_against_O_pm_per_percent_of_strain": -1.26}, "O": {"coordination": 3.2, "bond_A": 2.14, "bader_charge_e": -1.34, "mean_born_charge_e": -2.67}}, "largest_shear_stress_that_the_held_shape_leaves_GPa": 0.3, "anions'_mean_polar_shift_A": 0.295, "vacancies'_and_guest_anions'_sites": [{"what": "anion vacancy", "bonded_sites": ["Ba", "Zr", "Zr"], "nearest_dopant_A": 2.0, "nearest_vacancy_A": 7.0}, {"what": "anion vacancy", "bonded_sites": ["Ba", "Zr", "Zr"], "nearest_dopant_A": 2.0, "nearest_vacancy_A": 7.0}], "effective_polar_frequency_per_cm": 291, "ions'_part_of_the_permittivity_33": {"linear": 24.2, "between fields of ±1 MV/cm": 24.3}, "with_the_ions_clamped": {"e33_C_per_m2": 0.56, "C33_GPa": 391}, "ions'_part_of_e33_C_per_m2": {"linear": -2.28, "between strains of ±0.5%": -2.28}}}, "tetragonal (P4₂/nmc)": {"mean_static_permittivity": {"r²SCAN+rVV10": 38.5, "r²SCAN": 38.6, "PBEsol": 41.5, "LDA": 38.5, "HSE06": 36.8}, "static_permittivity's_principal_values": {"r²SCAN+rVV10": [26.4, 41.3, 47.8], "r²SCAN": [26.3, 41.6, 47.9], "PBEsol": [28.3, 45.8, 50.4], "LDA": [28.8, 40.5, 46.1], "HSE06": [25.9, 38.2, 46.4]}, "mean_optical_permittivity": {"r²SCAN+rVV10": 5.01, "r²SCAN": 4.97, "PBEsol": 5.47, "LDA": 5.49, "HSE06": 4.63}, "Hill_bulk_and_shear_moduli_GPa": {"r²SCAN+rVV10": [148, 47]}, "gap_eV": {"r²SCAN+rVV10": 4.18, "r²SCAN": 4.2, "PBEsol": 3.68, "LDA": 3.67, "HSE06": 5.37}, "lattice_constants_A": {"r²SCAN+rVV10": [5.142, 5.124, 5.222], "r²SCAN": [5.154, 5.137, 5.25], "PBEsol": [5.129, 5.112, 5.204], "LDA": [5.089, 5.073, 5.138], "HSE06": [5.136, 5.121, 5.235]}, "share_of_Hf_and_Zr_with_eight_bonds_of_those_that_vacancies_allow": {"r²SCAN+rVV10": 0.53, "r²SCAN": 0.53, "PBEsol": 0.58, "LDA": 0.62, "HSE06": 0.44}, "what_explains_them_in_r²SCAN+rVV10": {"volume_per_cation_site_A3": 34.4, "density_g_per_cm3": 6.04, "by_element": {"Ba": {"coordination": 8.2, "bond_A": 2.648, "bader_charge_e": 1.55, "mean_born_charge_e": 2.77, "shift_against_O_pm_per_MV_per_cm": 0.69}, "Zr": {"coordination": 6.6, "bond_A": 2.148, "bader_charge_e": 2.69, "mean_born_charge_e": 5.42, "shift_against_O_pm_per_MV_per_cm": 0.86}, "O": {"coordination": 3.3, "bond_A": 2.153, "bader_charge_e": -1.35, "mean_born_charge_e": -2.71}}, "largest_shear_stress_that_the_held_shape_leaves_GPa": 0.9, "anions'_mean_tetragonal_shift_along_a_b_c_A": [0.08, 0.02, 0.22], "vacancies'_and_guest_anions'_sites": [{"what": "anion vacancy", "bonded_sites": ["Ba", "Zr", "Zr", "Zr"], "nearest_dopant_A": 2.1, "nearest_vacancy_A": 5.8}, {"what": "anion vacancy", "bonded_sites": ["Zr", "Zr", "Zr", "Zr"], "nearest_dopant_A": 4.3, "nearest_vacancy_A": 5.8}], "effective_polar_frequency_per_cm": 232, "ions'_part_of_the_permittivity_33": {"linear": 21.7, "between fields of ±1 MV/cm": 21.7}}}, "monoclinic (P2₁/c)": {"mean_static_permittivity": {"r²SCAN+rVV10": 20.4, "r²SCAN": 20.9, "PBEsol": 21.3, "LDA": 19.9, "HSE06": 20.3}, "static_permittivity's_principal_values": {"r²SCAN+rVV10": [16.9, 22.0, 22.2], "r²SCAN": [17.4, 22.7, 22.7], "PBEsol": [17.6, 23.0, 23.3], "LDA": [16.5, 21.3, 21.9], "HSE06": [17.4, 21.7, 21.8]}, "mean_optical_permittivity": {"r²SCAN+rVV10": 4.85, "r²SCAN": 4.81, "PBEsol": 5.26, "LDA": 5.26, "HSE06": 4.47}, "Hill_bulk_and_shear_moduli_GPa": {"r²SCAN+rVV10": [149, 86]}, "gap_eV": {"r²SCAN+rVV10": 4.22, "r²SCAN": 4.18, "PBEsol": 3.65, "LDA": 3.68, "HSE06": 5.28}, "lattice_constants_A": {"r²SCAN+rVV10": [5.296, 5.109, 5.293], "r²SCAN": [5.334, 5.138, 5.294], "PBEsol": [5.302, 5.114, 5.273], "LDA": [5.245, 5.067, 5.239], "HSE06": [5.335, 5.142, 5.267]}, "what_explains_them_in_r²SCAN+rVV10": {"angles_deg": [90.0, 90.0, 98.4], "volume_per_cation_site_A3": 35.42, "density_g_per_cm3": 5.865, "by_element": {"Ba": {"coordination": 5.8, "bond_A": 2.574, "bader_charge_e": 1.54, "mean_born_charge_e": 2.88, "shift_against_O_pm_per_MV_per_cm": 0.73}, "Zr": {"coordination": 6.5, "bond_A": 2.138, "bader_charge_e": 2.67, "mean_born_charge_e": 5.26, "shift_against_O_pm_per_MV_per_cm": 0.62}, "O": {"coordination": 3.3, "bond_A": 2.14, "bader_charge_e": -1.34, "mean_born_charge_e": -2.64}}, "largest_shear_stress_that_the_held_shape_leaves_GPa": 0.3, "vacancies'_and_guest_anions'_sites": [{"what": "anion vacancy", "bonded_sites": ["Ba", "Zr", "Zr"], "nearest_dopant_A": 2.1, "nearest_vacancy_A": 7.5}, {"what": "anion vacancy", "bonded_sites": ["Ba", "Zr", "Zr"], "nearest_dopant_A": 2.1, "nearest_vacancy_A": 7.5}], "effective_polar_frequency_per_cm": 333, "ions'_part_of_the_permittivity_33": {"linear": 17.0, "between fields of ±1 MV/cm": 17.0}}}}, "changes": {"from": "ZrO2, stress-free", "the polar phase's mean static permittivity": {"r²SCAN+rVV10": 0.9, "r²SCAN": 1.4, "PBEsol": 1.0, "LDA": 0.9, "HSE06": 2.4, "methods_agree_on_the_sign": "yes"}, "the polar phase's e33, in C/m²": {"r²SCAN+rVV10": -0.06, "r²SCAN": -0.09, "PBEsol": -0.12, "LDA": -0.16, "HSE06": -0.19, "methods_agree_on_the_sign": "yes"}, "the polar phase's d33 with its plane clamped, in pm/V": {"r²SCAN+rVV10": -1.04, "r²SCAN": -1.1, "PBEsol": -1.25, "LDA": -1.4, "HSE06": -1.52, "methods_agree_on_the_sign": "yes"}, "the tetragonal phase's mean static permittivity": {"r²SCAN+rVV10": -10.2, "r²SCAN": -18.2, "PBEsol": -10.0, "LDA": -1.7, "HSE06": -15.5, "methods_agree_on_the_sign": "yes"}, "the monoclinic phase's mean static permittivity": {"r²SCAN+rVV10": 0.6, "r²SCAN": 0.8, "PBEsol": 0.7, "LDA": 0.4, "HSE06": 1.1, "methods_agree_on_the_sign": "yes"}}, "r²SCAN+rVV10_structure_of_the_polar_phase": {"cell_A": [[10.631, 0.0, 0.0], [0.0, 10.112, 0.0], [0.0, 0.0, 10.287]], "fractional_positions": {"Ba": "0.0077 0.0328 0.0078; 0.7436 0.5289 0.7601", "Zr": "0.9807 0.9873 0.5038; 0.0195 0.7556 0.7535; 0.0193 0.7530 0.2485; 0.9889 0.4790 0.9985; 0.9810 0.4917 0.5003; 0.0098 0.2595 0.7400; 0.0104 0.2662 0.2704; 0.7670 0.9801 0.7444; 0.7644 0.9929 0.2546; 0.7457 0.7663 0.0206; 0.7341 0.7605 0.4907; 0.7672 0.4889 0.2494; 0.7305 0.2528 0.9995; 0.7304 0.2565 0.5024; 0.4875 0.9841 0.9954; 0.4811 0.9902 0.4963; 0.4981 0.7637 0.7382; 0.5145 0.7549 0.2470; 0.4911 0.4891 0.0040; 0.4851 0.4848 0.5009; 0.5155 0.2517 0.7475; 0.5157 0.2556 0.2502; 0.2582 0.9879 0.7526; 0.2648 0.9863 0.2522; 0.2379 0.7521 0.9993; 0.2299 0.7557 0.4989; 0.2642 0.4874 0.7428; 0.2669 0.4884 0.2475; 0.2544 0.2628 0.9867; 0.2347 0.2534 0.4963", "O": "0.8549 0.8342 0.8670; 0.8807 0.8412 0.6226; 0.8684 0.8553 0.3759; 0.8795 0.8438 0.1351; 0.9614 0.5846 0.8270; 0.8197 0.5909 0.5302; 0.9392 0.5792 0.3047; 0.8146 0.5793 0.0530; 0.8838 0.3207 0.8875; 0.8823 0.3525 0.6203; 0.8646 0.3521 0.3779; 0.8868 0.3477 0.1318; 0.9338 0.0764 0.7655; 0.8058 0.0764 0.5489; 0.9368 0.0867 0.3068; 0.7935 0.0896 0.0800; 0.6139 0.8604 0.8754; 0.6273 0.8879 0.6252; 0.6119 0.8902 0.3743; 0.6319 0.8957 0.1280; 0.5749 0.6508 0.5771; 0.6857 0.6625 0.3067; 0.5741 0.6556 0.0690; 0.6049 0.3694 0.8851; 0.6204 0.3799 0.6190; 0.6178 0.3945 0.3734; 0.6360 0.3888 0.1274; 0.6769 0.1384 0.8253; 0.5649 0.1484 0.5732; 0.6775 0.1583 0.3229; 0.5501 0.1543 0.0729; 0.3658 0.8554 0.8719; 0.3756 0.8579 0.6205; 0.3648 0.8497 0.3726; 0.3899 0.8561 0.1203; 0.4667 0.5892 0.8221; 0.3256 0.5936 0.5736; 0.4336 0.5852 0.3170; 0.3216 0.5842 0.0705; 0.3698 0.3626 0.8676; 0.3804 0.3504 0.6214; 0.3654 0.3537 0.3714; 0.3866 0.3533 0.1222; 0.4227 0.0918 0.8265; 0.3125 0.0889 0.5725; 0.4289 0.0894 0.3228; 0.2916 0.0844 0.0679; 0.1253 0.8785 0.8712; 0.1299 0.8940 0.6236; 0.1144 0.8902 0.3776; 0.1474 0.8701 0.1358; 0.2024 0.6558 0.8169; 0.0712 0.6536 0.5741; 0.1857 0.6517 0.3265; 0.0778 0.6390 0.0768; 0.1267 0.3908 0.8743; 0.1350 0.3893 0.6242; 0.1188 0.3973 0.3757; 0.1319 0.3514 0.1208; 0.1715 0.1514 0.8288; 0.0627 0.1642 0.5496; 0.1800 0.1557 0.3136"}}, "notes_on_the_results": {"doubts": ["In every method the tetragonal cell has distorted with the cell's own period, and only 44 to 62% of the Hf and Zr that could have eight bonds keep them. That can halve its permittivity."]}, "run_times": ["one phase's search with PET-MAD, and its r²SCAN+rVV10 relaxations in our DFT code, 3 runs (94 atoms): 1,095 to 1,394 s each on 4 vCPUs (AMD EPYC).", "one phase's search with PET-MAD, and its r²SCAN+rVV10 relaxations in our DFT code, 3 runs (94 atoms): 1,840 to 4,560 s each on 8 vCPUs (AMD EPYC).", "r²SCAN+rVV10 relaxations and responses to fields and strains, for 3 phases, in our DFT code (94 atoms): 3,686 s on 8 vCPUs (AMD EPYC).", "the phases relaxed again in r²SCAN, in our DFT code, with steps from PET-MAD (94 atoms): 220 s on 4 vCPUs (AMD EPYC).", "r²SCAN relaxations and responses to fields and strains, for 3 phases, in our DFT code (94 atoms): 1,948 s on 8 vCPUs (AMD EPYC).", "the phases relaxed again in PBEsol, in our DFT code, with steps from PET-MAD (94 atoms): 147 s on 4 vCPUs (AMD EPYC).", "PBEsol relaxations and responses to fields and strains, for 3 phases, in our DFT code (94 atoms): 1,623 s on 8 vCPUs (AMD EPYC).", "the phases relaxed again in LDA, in our DFT code, with steps from PET-MAD (94 atoms): 163 s on 4 vCPUs (AMD EPYC).", "LDA relaxations and responses to fields and strains, for 3 phases, in our DFT code (94 atoms): 1,120 s on 8 vCPUs (AMD EPYC).", "HSE06 relaxations and responses to fields and strains, for 3 phases, in our DFT code (94 atoms): 358 s on one H100."]}